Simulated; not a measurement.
{"series": "A free film of non-polar orthorhombic (Pbcn) HfO2 with (101) faces, 8 layers of cations thick, at its crystal's own lattice, with both faces ended alike", "what_changes": "the ending", "about": "These values are gathered from the members' own records, and the series may have further members that aren't given here. A pair of members is compared in the methods that have both. The methods disagree on it if two put it in opposite orders, each by more than any stated margin, and it's otherwise too close to tell if one is within that margin. Signs are counted likewise. A percentage is null where the mean size is within the margin. Agreement between methods doesn't show that they're right.", "quantities": [{"quantity": "the film's gap, in eV", "methods_and_checks": [{"for": ["bare"], "about": "Single points, in VASP unless another code is named, on r²SCAN+rVV10 structures that the learned potential PET-MAD searched, at 0 K with static nuclei. One-shot HSE06 is HSE06's energy and levels on r²SCAN+rVV10's orbitals, without self-consistency. The crystals' ionisation energies in HSE06, one-shot or self-consistent, against 9 from photoemission on oxides and GaN: 7% off on average (our mark is 10%), and 3 are too large in size; the changes between them are 71% off (mark 50%), and 24 of 27 go the right way. This missed our marks. A search with twice the effort, from another seed, found a lower form, by over 0.02 J/m², in 0 of 40 bare films that keep their phase. The largest gain was 0.00 J/m², or 0% of their mean surface energy. The records give the forms so found, but a film with no such start may have missed as much. One-shot gaps are wider than self-consistent ones by 10% in TiO2, 32% in CeO2, and within 5% of them in our other compounds that had both."}, {"for": ["2 × (H2O taken up) on each face", "3 × (H2O taken up) on each face"], "about": "Single points, in VASP unless another code is named, on r²SCAN+rVV10 structures that the learned potential PET-MAD searched, at 0 K with static nuclei. One-shot HSE06 is HSE06's energy and levels on r²SCAN+rVV10's orbitals, without self-consistency. The crystals' ionisation energies in HSE06, one-shot or self-consistent, against 9 from photoemission on oxides and GaN: 7% off on average (our mark is 10%), and 3 are too large in size; the changes between them are 71% off (mark 50%), and 24 of 27 go the right way. This missed our marks. A search with twice the effort, from another seed, found a lower form, by over 0.02 J/m², in 3 of 34 films with an ending or moved ions that keep their phase. The largest gain was 0.09 J/m², or 8% of their mean surface energy. The records give the forms so found, but a film with no such start may have missed as much. With hydrogen on the faces, the levels depend on which of several nearly tied arrangements is lowest. In 33 of our first 94 watered films with several forms, those within 0.1 eV of each other differed by over 0.5 eV in the vacuum's step, and by up to 1.9 eV, or 30% of an ionisation energy. One-shot gaps are wider than self-consistent ones by 10% in TiO2, 32% in CeO2, and within 5% of them in our other compounds that had both."}], "members": [{"member": "bare", "note": "A film that we count as having left this phase is 0.13 J/m² lower in r²SCAN+rVV10. Any faces with which it leaves its phase are passed over, so its faces needn't be those that it has at other thicknesses.", "r²SCAN+rVV10": 4.46, "one-shot HSE06": 5.57, "HSE06": 5.41}, {"member": "2 × (H2O taken up) on each face", "note": "The bare film that its change counts from is only metastable, 0.13 J/m² over one that has left the phase, in r²SCAN+rVV10.", "r²SCAN+rVV10": 5.31, "one-shot HSE06": 6.56}, {"member": "3 × (H2O taken up) on each face", "note": "The bare film that its change counts from is only metastable, 0.13 J/m² over one that has left the phase, in r²SCAN+rVV10.", "r²SCAN+rVV10": 5.28, "one-shot HSE06": 6.55}], "agreement": {"margin": 0.05, "all methods": {"on_each_member's_sign": {"agree": 3, "disagree": 0}, "on_each_pair's_order": {"agree": 2, "disagree": 0, "too_close_to_tell": 1}}, "one-shot HSE06 against r²SCAN+rVV10": {"on_each_member's_sign": {"agree": 3, "disagree": 0}, "on_each_pair's_order": {"agree": 2, "disagree": 0, "too_close_to_tell": 1}, "mean_difference": 1.21, "mean_absolute_difference_as_percent_of_the_mean_size": 24.1, "mean_absolute_difference_in_changes_between_members_as_percent_of_their_mean_size": 18.8}}}, {"quantity": "the crystal's ionisation energy through the film's faces, as their mean, in eV", "methods_and_checks": [{"for": ["bare"], "about": "Single points, in VASP unless another code is named, on r²SCAN+rVV10 structures that the learned potential PET-MAD searched, at 0 K with static nuclei. One-shot HSE06 is HSE06's energy and levels on r²SCAN+rVV10's orbitals, without self-consistency. The crystals' ionisation energies in HSE06, one-shot or self-consistent, against 9 from photoemission on oxides and GaN: 7% off on average (our mark is 10%), and 3 are too large in size; the changes between them are 71% off (mark 50%), and 24 of 27 go the right way. This missed our marks. A search with twice the effort, from another seed, found a lower form, by over 0.02 J/m², in 0 of 40 bare films that keep their phase. The largest gain was 0.00 J/m², or 0% of their mean surface energy. The records give the forms so found, but a film with no such start may have missed as much. One-shot gaps are wider than self-consistent ones by 10% in TiO2, 32% in CeO2, and within 5% of them in our other compounds that had both."}, {"for": ["2 × (H2O taken up) on each face", "3 × (H2O taken up) on each face"], "about": "Single points, in VASP unless another code is named, on r²SCAN+rVV10 structures that the learned potential PET-MAD searched, at 0 K with static nuclei. One-shot HSE06 is HSE06's energy and levels on r²SCAN+rVV10's orbitals, without self-consistency. The crystals' ionisation energies in HSE06, one-shot or self-consistent, against 9 from photoemission on oxides and GaN: 7% off on average (our mark is 10%), and 3 are too large in size; the changes between them are 71% off (mark 50%), and 24 of 27 go the right way. This missed our marks. A search with twice the effort, from another seed, found a lower form, by over 0.02 J/m², in 3 of 34 films with an ending or moved ions that keep their phase. The largest gain was 0.09 J/m², or 8% of their mean surface energy. The records give the forms so found, but a film with no such start may have missed as much. With hydrogen on the faces, the levels depend on which of several nearly tied arrangements is lowest. In 33 of our first 94 watered films with several forms, those within 0.1 eV of each other differed by over 0.5 eV in the vacuum's step, and by up to 1.9 eV, or 30% of an ionisation energy. One-shot gaps are wider than self-consistent ones by 10% in TiO2, 32% in CeO2, and within 5% of them in our other compounds that had both."}], "members": [{"member": "bare", "note": "A film that we count as having left this phase is 0.13 J/m² lower in r²SCAN+rVV10. Any faces with which it leaves its phase are passed over, so its faces needn't be those that it has at other thicknesses.", "r²SCAN+rVV10": 7.21, "one-shot HSE06": 7.95, "HSE06": 7.91}, {"member": "2 × (H2O taken up) on each face", "note": "The bare film that its change counts from is only metastable, 0.13 J/m² over one that has left the phase, in r²SCAN+rVV10.", "r²SCAN+rVV10": 7.11, "one-shot HSE06": 7.85}, {"member": "3 × (H2O taken up) on each face", "note": "The bare film that its change counts from is only metastable, 0.13 J/m² over one that has left the phase, in r²SCAN+rVV10.", "r²SCAN+rVV10": 6.89, "one-shot HSE06": 7.62}], "agreement": {"margin": 0.05, "all methods": {"on_each_member's_sign": {"agree": 3, "disagree": 0}, "on_each_pair's_order": {"agree": 3, "disagree": 0}}, "one-shot HSE06 against r²SCAN+rVV10": {"on_each_member's_sign": {"agree": 3, "disagree": 0}, "on_each_pair's_order": {"agree": 3, "disagree": 0}, "mean_difference": 0.737, "mean_absolute_difference_as_percent_of_the_mean_size": 10.4, "mean_absolute_difference_in_changes_between_members_as_percent_of_their_mean_size": 3.1}}}, {"quantity": "the mean surface stress, in N/m", "methods_and_checks": [{"for": ["bare"], "about": "Single points, in VASP unless another code is named, on r²SCAN+rVV10 structures that the learned potential PET-MAD searched, at 0 K with static nuclei. One-shot HSE06 is HSE06's energy and levels on r²SCAN+rVV10's orbitals, without self-consistency. It hasn't been checked against measurements. A search with twice the effort, from another seed, found a lower form, by over 0.02 J/m², in 0 of 40 bare films that keep their phase. The largest gain was 0.00 J/m², or 0% of their mean surface energy. The records give the forms so found, but a film with no such start may have missed as much."}, {"for": ["2 × (H2O taken up) on each face", "3 × (H2O taken up) on each face"], "about": "Single points, in VASP unless another code is named, on r²SCAN+rVV10 structures that the learned potential PET-MAD searched, at 0 K with static nuclei. One-shot HSE06 is HSE06's energy and levels on r²SCAN+rVV10's orbitals, without self-consistency. It hasn't been checked against measurements. A search with twice the effort, from another seed, found a lower form, by over 0.02 J/m², in 3 of 34 films with an ending or moved ions that keep their phase. The largest gain was 0.09 J/m², or 8% of their mean surface energy. The records give the forms so found, but a film with no such start may have missed as much."}], "members": [{"member": "bare", "note": "A film that we count as having left this phase is 0.13 J/m² lower in r²SCAN+rVV10. Any faces with which it leaves its phase are passed over, so its faces needn't be those that it has at other thicknesses.", "r²SCAN+rVV10": 4.57}, {"member": "2 × (H2O taken up) on each face", "note": "The bare film that its change counts from is only metastable, 0.13 J/m² over one that has left the phase, in r²SCAN+rVV10.", "r²SCAN+rVV10": 1.73}, {"member": "3 × (H2O taken up) on each face", "note": "The bare film that its change counts from is only metastable, 0.13 J/m² over one that has left the phase, in r²SCAN+rVV10.", "r²SCAN+rVV10": -0.19}]}, {"quantity": "the mean surface energy of its two faces, against free H2O at 0 K, in J/m²", "methods_and_checks": ["Single points, in VASP unless another code is named, on r²SCAN+rVV10 structures that the learned potential PET-MAD searched, at 0 K with static nuclei. One-shot HSE06 is HSE06's energy and levels on r²SCAN+rVV10's orbitals, without self-consistency. r²SCAN+rVV10's adsorption energies of water, with no vibrations, against 10 heats measured on oxides' powders: 39% off on average (our mark is 25%), and 10 are too large in size; the changes between them are 59% off (mark 50%), and 26 of 33 go the right way. This missed our marks. r²SCAN+rVV10's adsorption energies of water and ammonia, with no vibrations, against 6 from thermal desorption off single faces of TiO2 and MgO: 24% off on average (our mark is 25%), and 5 are too large in size; the changes between them are 40% off (mark 50%), and 6 of 6 go the right way. This met our marks. r²SCAN+rVV10's surface energies with water, against 7 measured on powders: 62% off on average (our mark is 25%), and 0 are too large in size; the changes between them are 92% off (mark 50%), and 13 of 17 go the right way. This missed our marks. A search with twice the effort, from another seed, found a lower form, by over 0.02 J/m², in 3 of 34 films with an ending or moved ions that keep their phase. The largest gain was 0.09 J/m², or 8% of their mean surface energy. The records give the forms so found, but a film with no such start may have missed as much."], "members": [{"member": "2 × (H2O taken up) on each face", "note": "The bare film that its change counts from is only metastable, 0.13 J/m² over one that has left the phase, in r²SCAN+rVV10.", "r²SCAN+rVV10": 0.447, "r²SCAN": 0.334, "PBEsol": 0.287, "LDA": 0.218, "one-shot HSE06": 0.344}, {"member": "3 × (H2O taken up) on each face", "note": "The bare film that its change counts from is only metastable, 0.13 J/m² over one that has left the phase, in r²SCAN+rVV10.", "r²SCAN+rVV10": -0.064, "r²SCAN": -0.119, "PBEsol": -0.168, "LDA": -0.408, "one-shot HSE06": -0.043}], "agreement": {"margin": 0.02, "all methods": {"on_each_member's_sign": {"agree": 2, "disagree": 0}, "on_each_pair's_order": {"agree": 1, "disagree": 0}}, "r²SCAN against r²SCAN+rVV10": {"on_each_member's_sign": {"agree": 2, "disagree": 0}, "on_each_pair's_order": {"agree": 1, "disagree": 0}, "mean_difference": -0.084, "mean_absolute_difference_as_percent_of_the_mean_size": 32.9, "mean_absolute_difference_in_changes_between_members_as_percent_of_their_mean_size": 11.4}, "PBEsol against r²SCAN+rVV10": {"on_each_member's_sign": {"agree": 2, "disagree": 0}, "on_each_pair's_order": {"agree": 1, "disagree": 0}, "mean_difference": -0.132, "mean_absolute_difference_as_percent_of_the_mean_size": 51.7, "mean_absolute_difference_in_changes_between_members_as_percent_of_their_mean_size": 11.0}, "LDA against r²SCAN+rVV10": {"on_each_member's_sign": {"agree": 2, "disagree": 0}, "on_each_pair's_order": {"agree": 1, "disagree": 0}, "mean_difference": -0.286, "mean_absolute_difference_as_percent_of_the_mean_size": 112.1, "mean_absolute_difference_in_changes_between_members_as_percent_of_their_mean_size": 22.5}, "one-shot HSE06 against r²SCAN+rVV10": {"on_each_member's_sign": {"agree": 2, "disagree": 0}, "on_each_pair's_order": {"agree": 1, "disagree": 0}, "mean_difference": -0.041, "mean_absolute_difference_as_percent_of_the_mean_size": 24.3, "mean_absolute_difference_in_changes_between_members_as_percent_of_their_mean_size": 24.3}}}, {"quantity": "the film's energy over the compound's usual crystal, against free H2O at 0 K, in meV per cation", "methods_and_checks": ["Single points, in VASP unless another code is named, on r²SCAN+rVV10 structures that the learned potential PET-MAD searched, at 0 K with static nuclei. One-shot HSE06 is HSE06's energy and levels on r²SCAN+rVV10's orbitals, without self-consistency. r²SCAN+rVV10's adsorption energies of water, with no vibrations, against 10 heats measured on oxides' powders: 39% off on average (our mark is 25%), and 10 are too large in size; the changes between them are 59% off (mark 50%), and 26 of 33 go the right way. This missed our marks. r²SCAN+rVV10's adsorption energies of water and ammonia, with no vibrations, against 6 from thermal desorption off single faces of TiO2 and MgO: 24% off on average (our mark is 25%), and 5 are too large in size; the changes between them are 40% off (mark 50%), and 6 of 6 go the right way. This met our marks. r²SCAN+rVV10's surface energies with water, against 7 measured on powders: 62% off on average (our mark is 25%), and 0 are too large in size; the changes between them are 92% off (mark 50%), and 13 of 17 go the right way. This missed our marks. A search with twice the effort, from another seed, found a lower form, by over 0.02 J/m², in 3 of 34 films with an ending or moved ions that keep their phase. The largest gain was 0.09 J/m², or 8% of their mean surface energy. The records give the forms so found, but a film with no such start may have missed as much."], "members": [{"member": "2 × (H2O taken up) on each face", "note": "The bare film that its change counts from is only metastable, 0.13 J/m² over one that has left the phase, in r²SCAN+rVV10.", "r²SCAN+rVV10": 262.6, "r²SCAN": 199.0, "PBEsol": 224.5, "LDA": 254.3, "one-shot HSE06": 175.0}, {"member": "3 × (H2O taken up) on each face", "note": "The bare film that its change counts from is only metastable, 0.13 J/m² over one that has left the phase, in r²SCAN+rVV10.", "r²SCAN+rVV10": 100.0, "r²SCAN": 54.8, "PBEsol": 79.7, "LDA": 54.9, "one-shot HSE06": 51.6}], "agreement": {"margin": 3.0, "all methods": {"on_each_member's_sign": {"agree": 2, "disagree": 0}, "on_each_pair's_order": {"agree": 1, "disagree": 0}}, "r²SCAN against r²SCAN+rVV10": {"on_each_member's_sign": {"agree": 2, "disagree": 0}, "on_each_pair's_order": {"agree": 1, "disagree": 0}, "mean_difference": -54.4, "mean_absolute_difference_as_percent_of_the_mean_size": 30.0, "mean_absolute_difference_in_changes_between_members_as_percent_of_their_mean_size": 11.3}, "PBEsol against r²SCAN+rVV10": {"on_each_member's_sign": {"agree": 2, "disagree": 0}, "on_each_pair's_order": {"agree": 1, "disagree": 0}, "mean_difference": -29.2, "mean_absolute_difference_as_percent_of_the_mean_size": 16.1, "mean_absolute_difference_in_changes_between_members_as_percent_of_their_mean_size": 10.9}, "LDA against r²SCAN+rVV10": {"on_each_member's_sign": {"agree": 2, "disagree": 0}, "on_each_pair's_order": {"agree": 1, "disagree": 0}, "mean_difference": -26.7, "mean_absolute_difference_as_percent_of_the_mean_size": 14.7, "mean_absolute_difference_in_changes_between_members_as_percent_of_their_mean_size": 22.6}, "one-shot HSE06 against r²SCAN+rVV10": {"on_each_member's_sign": {"agree": 2, "disagree": 0}, "on_each_pair's_order": {"agree": 1, "disagree": 0}, "mean_difference": -68.0, "mean_absolute_difference_as_percent_of_the_mean_size": 37.5, "mean_absolute_difference_in_changes_between_members_as_percent_of_their_mean_size": 24.1}}}, {"quantity": "the energy of the change from the bare film, against free H2O at 0 K, in eV for each (H2O taken up)", "methods_and_checks": ["Single points, in VASP unless another code is named, on r²SCAN+rVV10 structures that the learned potential PET-MAD searched, at 0 K with static nuclei. One-shot HSE06 is HSE06's energy and levels on r²SCAN+rVV10's orbitals, without self-consistency. r²SCAN+rVV10's adsorption energies of water, with no vibrations, against 10 heats measured on oxides' powders: 39% off on average (our mark is 25%), and 10 are too large in size; the changes between them are 59% off (mark 50%), and 26 of 33 go the right way. This missed our marks. r²SCAN+rVV10's adsorption energies of water and ammonia, with no vibrations, against 6 from thermal desorption off single faces of TiO2 and MgO: 24% off on average (our mark is 25%), and 5 are too large in size; the changes between them are 40% off (mark 50%), and 6 of 6 go the right way. This met our marks. r²SCAN+rVV10's surface energies with water, against 7 measured on powders: 62% off on average (our mark is 25%), and 0 are too large in size; the changes between them are 92% off (mark 50%), and 13 of 17 go the right way. This missed our marks. A search with twice the effort, from another seed, found a lower form, by over 0.02 J/m², in 3 of 34 films with an ending or moved ions that keep their phase. The largest gain was 0.09 J/m², or 8% of their mean surface energy. The records give the forms so found, but a film with no such start may have missed as much."], "members": [{"member": "2 × (H2O taken up) on each face", "note": "The bare film that its change counts from is only metastable, 0.13 J/m² over one that has left the phase, in r²SCAN+rVV10.", "r²SCAN+rVV10": -1.892, "r²SCAN": -1.775, "PBEsol": -1.633, "LDA": -1.978, "one-shot HSE06": -1.649}, {"member": "3 × (H2O taken up) on each face", "note": "The bare film that its change counts from is only metastable, 0.13 J/m² over one that has left the phase, in r²SCAN+rVV10.", "r²SCAN+rVV10": -1.695, "r²SCAN": -1.568, "PBEsol": -1.475, "LDA": -1.85, "one-shot HSE06": -1.429}], "agreement": {"margin": 0.03, "all methods": {"on_each_member's_sign": {"agree": 2, "disagree": 0}, "on_each_pair's_order": {"agree": 1, "disagree": 0}}, "r²SCAN against r²SCAN+rVV10": {"on_each_member's_sign": {"agree": 2, "disagree": 0}, "on_each_pair's_order": {"agree": 1, "disagree": 0}, "mean_difference": 0.122, "mean_absolute_difference_as_percent_of_the_mean_size": 6.8, "mean_absolute_difference_in_changes_between_members_as_percent_of_their_mean_size": 5.1}, "PBEsol against r²SCAN+rVV10": {"on_each_member's_sign": {"agree": 2, "disagree": 0}, "on_each_pair's_order": {"agree": 1, "disagree": 0}, "mean_difference": 0.239, "mean_absolute_difference_as_percent_of_the_mean_size": 13.4, "mean_absolute_difference_in_changes_between_members_as_percent_of_their_mean_size": 19.8}, "LDA against r²SCAN+rVV10": {"on_each_member's_sign": {"agree": 2, "disagree": 0}, "on_each_pair's_order": {"agree": 1, "disagree": 0}, "mean_difference": -0.121, "mean_absolute_difference_as_percent_of_the_mean_size": 6.7, "mean_absolute_difference_in_changes_between_members_as_percent_of_their_mean_size": 35.0}, "one-shot HSE06 against r²SCAN+rVV10": {"on_each_member's_sign": {"agree": 2, "disagree": 0}, "on_each_pair's_order": {"agree": 1, "disagree": 0}, "mean_difference": 0.254, "mean_absolute_difference_as_percent_of_the_mean_size": 14.2, "mean_absolute_difference_in_changes_between_members_as_percent_of_their_mean_size": 11.7}}}]}